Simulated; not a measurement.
{"formula": "Ca(ClO2)2", "space_group": "Ccce", "property": "phonon spectrum", "method": {"name": "harmonic phonons by finite displacements in r²SCAN+rVV10", "program": "The DFT code for the forces and phonopy 4.13 for the interpolation, with our own scripts for the force constants and sums", "known_error": "In our tests of r²SCAN on insulators without moments, the highest optical frequency at Γ, without any longitudinal shift, was typically 1.3% from the measured one (91 crystals) and the entropy at 298 K 1.2% (62), with nine in ten within about 6 and 4%, but one soft polar mode was 30% too low."}, "notes": ["The force constants are from frozen waves at 6 distinct wavevectors, on a superlattice that is at least 11 Å across.", "The LO–TO splitting is from Born charges and ε∞ found by perturbation theory with r²SCAN.", "The optical frequencies at Γ are without the shift of the longitudinal modes.", "The sums over the modes are given whether or not the crystal survives to each temperature, and leave out anharmonicity and thermal expansion.", "An instability between the calculated wavevectors could be missed, as could a weak one to a uniform strain.", "The Debye temperature is that of a Debye spectrum with the same mean frequency, and can lie far from the usual one, which rests on the sound waves.", "The dispersion's lines are in the reciprocal axes of the conventional cell, and run from Γ up to the wave that doubles the primitive cell. A point with * is interpolated, which is least sure for the lowest branches, and can make a real mode imaginary. At ζ = 0 the longitudinal modes have their shift for that direction.", "Wavevectors q are in the reciprocal axes of the conventional cell. After ≡ comes the shortest equivalent one.", "The remaining notes are on the crystal's structure and ground state.", "The gap in r²SCAN+rVV10 is typically 20 to 30% too narrow, by our tests."], "caution": "Some of these results are doubtful; see the notes after them.", "structure": {"origin_choice": 2, "cell": {"a": 5.709, "b": 12.113, "c": 5.67}, "sites": [["Ca", "4a", 0, 0.25, 0.25], ["Cl", "8f", 0, 0.5758, 0.25], ["O", "16i", 0.1619, 0.1498, 0.5909]], "relaxed_in": "r²SCAN+rVV10", "starting_structure": "a measured one from the Crystallography Open Database"}, "values": {"has_imaginary_modes": false, "highest_frequency_cm-1": 891, "optical_frequencies_at_gamma_cm-1": [125, 130, 134, 135, 145, 149, 159, 161, 163, 182, 183, 183, 204, 215, 226, 229, 229, 246, 248, 250, 253, 267, 296, 297, 304, 305, 310, 386, 386, 422, 426, 829, 832, 835, 838, 842, 842, 847, 854], "highest_longitudinal_frequency_at_gamma_cm-1": 891, "frequencies_at_zone_boundary_cm-1": {"q = (1, 0, 0) ≡ (0, 1, 0)": [44, 56, 69, 114, 114, 128, 137, 143, 146, 159, 161, 162, 171, 185, 199, 206, 210, 228, 232, 234, 243, 250, 254, 268, 280, 282, 298, 310, 311, 317, 391, 397, 418, 430, 830, 836, 837, 840, 842, 848, 852, 859], "q = (0, 0, 1/2)": [71, 71, 105, 105, 131, 131, 154, 154, 159, 159, 169, 169, 190, 190, 198, 198, 206, 206, 218, 218, 228, 228, 268, 268, 271, 271, 294, 294, 337, 337, 387, 387, 426, 426, 833, 833, 841, 841, 844, 844, 873, 873], "q = (1, 0, 1/2) ≡ (0, 1, 1/2)": [74, 74, 119, 119, 123, 123, 147, 147, 161, 161, 166, 166, 186, 186, 200, 200, 218, 218, 222, 222, 236, 236, 267, 267, 268, 268, 298, 298, 317, 317, 392, 392, 426, 426, 833, 833, 834, 834, 857, 857, 859, 859], "q = (1/2, 1/2, 0)": [80, 80, 107, 107, 122, 122, 149, 149, 167, 167, 169, 169, 190, 190, 201, 201, 205, 205, 220, 220, 232, 232, 266, 266, 271, 271, 294, 294, 328, 328, 390, 390, 426, 426, 832, 832, 837, 837, 851, 851, 868, 868], "q = (1/2, 1/2, 1/2)": [82, 82, 109, 109, 130, 130, 132, 132, 139, 139, 144, 144, 177, 177, 211, 211, 220, 220, 227, 227, 252, 252, 275, 275, 293, 293, 295, 295, 304, 304, 391, 391, 426, 426, 830, 830, 836, 836, 847, 847, 867, 867]}, "dispersion_cm-1": {"(ζ, 0, 0)": {"ζ = 0": [0, 0, 0, 125, 130, 134, 135, 145, 149, 159, 161, 163, 182, 183, 193, 204, 215, 226, 229, 230, 246, 248, 250, 253, 267, 296, 297, 305, 310, 363, 386, 386, 422, 426, 832, 835, 838, 842, 842, 847, 854, 891], "ζ = 1/2*": [76, 85, 105, 109, 117, 126, 147, 152, 161, 165, 172, 173, 188, 191, 199, 202, 204, 207, 220, 222, 227, 235, 264, 268, 269, 275, 290, 297, 325, 333, 389, 391, 425, 427, 833, 833, 834, 842, 846, 856, 862, 874], "ζ = 1": [44, 56, 69, 114, 114, 128, 137, 143, 146, 159, 161, 162, 171, 185, 199, 206, 210, 228, 232, 234, 243, 250, 254, 268, 280, 282, 298, 310, 311, 317, 391, 397, 418, 430, 830, 836, 837, 840, 842, 848, 852, 859]}, "(0, ζ, 0)": {"ζ = 0": [0, 0, 0, 125, 130, 134, 135, 145, 149, 159, 161, 163, 182, 183, 183, 204, 215, 226, 229, 229, 246, 248, 253, 267, 296, 297, 302, 304, 305, 310, 386, 400, 422, 426, 829, 835, 838, 842, 842, 847, 854, 857], "ζ = 1/2*": [30, 38, 47, 120, 125, 129, 135, 143, 147, 159, 162, 162, 177, 183, 191, 205, 212, 227, 230, 231, 245, 251, 251, 268, 286, 288, 300, 309, 310, 313, 389, 398, 420, 428, 831, 832, 837, 842, 844, 846, 853, 859], "ζ = 1": [44, 56, 69, 114, 114, 128, 137, 143, 146, 159, 161, 162, 171, 185, 199, 206, 210, 228, 232, 234, 243, 250, 254, 268, 280, 282, 298, 310, 311, 317, 391, 397, 418, 430, 830, 836, 837, 840, 842, 848, 852, 859]}, "(0, 0, ζ)": {"ζ = 0": [0, 0, 0, 125, 130, 134, 135, 145, 149, 159, 161, 164, 183, 183, 192, 204, 215, 227, 229, 229, 246, 248, 250, 253, 267, 296, 297, 304, 310, 368, 386, 386, 422, 426, 829, 832, 838, 842, 842, 847, 854, 891], "ζ = 1/4*": [35, 60, 81, 106, 127, 132, 145, 150, 159, 159, 166, 167, 178, 192, 195, 205, 211, 219, 219, 221, 239, 240, 257, 259, 268, 286, 293, 301, 319, 358, 387, 387, 423, 427, 832, 832, 838, 840, 843, 851, 856, 886], "ζ = 1/2": [71, 71, 105, 105, 131, 131, 154, 154, 159, 159, 169, 169, 190, 190, 198, 198, 206, 206, 218, 218, 228, 228, 268, 268, 271, 271, 294, 294, 337, 337, 387, 387, 426, 426, 833, 833, 841, 841, 844, 844, 873, 873]}}, "density_of_states": {"bin_width_cm-1": 50, "percent_of_modes": [1, 6, 15, 15, 15, 15, 6, 5, 5, 0, 0, 0, 0, 0, 0, 0, 13, 6]}, "mean_frequency_cm-1": 342, "mean_frequency_by_element_cm-1": {"Ca": 211, "Cl": 323, "O": 384}, "debye_temperature_of_the_mean_frequency_K": 656, "widest_gap_cm-1": 398, "branch_groups": [{"branches": 30, "range_cm-1": [0, 368], "kinetic_energy_percent": {"O": 51, "Cl": 29, "Ca": 20}}, {"branches": 2, "range_cm-1": [386, 400], "kinetic_energy_percent": {"O": 77, "Cl": 22}}, {"branches": 2, "range_cm-1": [418, 430], "kinetic_energy_percent": {"O": 83, "Cl": 15}}, {"branches": 8, "range_cm-1": [828, 891], "kinetic_energy_percent": {"O": 68, "Cl": 32}}], "zero_point_energy_meV_per_atom": 63.6, "vibrational_free_energy_meV_per_atom": {"50 K": 63, "100 K": 62, "200 K": 51, "298 K": 31, "600 K": -64, "1000 K": -245}, "vibrational_entropy_J_per_K_mol_atoms": {"50 K": 1.4, "100 K": 5.8, "200 K": 15.1, "298 K": 22.3, "600 K": 37.3, "1000 K": 49.4}, "isochoric_heat_capacity_J_per_K_mol_atoms": {"50 K": 3.4, "100 K": 9.8, "200 K": 16.5, "298 K": 19.5, "600 K": 23.0, "1000 K": 24.2}, "isochoric_specific_heat_at_298_K_J_per_g_K": 0.78, "mean_on_site_force_constant_N_per_m": {"Ca": 120, "Cl": 385, "O": 205}, "rms_displacement_along_one_axis_at_298_K_Å": {"Ca": 0.099, "Cl": 0.104, "O": 0.115}, "rms_displacement_along_one_axis_at_0_K_Å": {"Ca": 0.05, "Cl": 0.052, "O": 0.066}, "rms_displacement_by_axis_at_298_K_Å": {"Ca": {"a": 0.087, "b": 0.116, "c": 0.09}, "Cl": {"a": 0.098, "b": 0.104, "c": 0.108}, "O": {"a": 0.102, "b": 0.135, "c": 0.104}}}, "ground_state": {"method": "r²SCAN+rVV10", "program": "dft", "energy_above_hull_meV_per_atom": 232, "magnetic_order": "none"}, "notes_on_the_results": {"notes": ["The zone's boundary is listed only where a wave doubles the cell. The softest mode there has 40% of its kinetic energy on Cl, 35% on O and 25% on Ca, and moves the atoms mostly along c.", "The displacements are rough, since they rest on long waves that slide layers, chains or molecules past one another.", "The remaining notes are on the crystal's structure and ground state.", "Its volume ends 6% smaller than in the measured structure from which it began. The calculation leaves out thermal and zero-point expansion."]}, "run_times": {"this_property": ["r²SCAN+rVV10 single point (14 atoms, 128 k-points): 14 s on 4 vCPUs (Intel Xeon).", "r²SCAN+rVV10 single point, 52 runs: from 5 s (14 atoms, 128 k-points) to 39 s (28 atoms, 64 k-points) on 16 vCPUs, summing to 16 min.", "r²SCAN DFPT permittivity and Born charges with their ground state (14 atoms, 96 k-points, further k-points of its own for the field's response): 19 s on 16 vCPUs (Intel Xeon).", "phonopy, phonon spectrum and thermal properties from given force constants (14 atoms): 3 s on 4 vCPUs (AMD EPYC).", "phonopy, phonon density of states from given force constants (14 atoms): 2 s on 4 vCPUs (AMD EPYC).", "phonopy, phonon dispersion from given force constants (14 atoms): 1 s on 4 vCPUs (AMD EPYC).", "Together these used 4.5 vCPU-hours."]}}